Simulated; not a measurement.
{"material": "amorphous Hf₀.₈Ti₀.₂O₂ on GaN", "family": "amorphous insulators on GaN and silicon carbide", "design": {"channel": "GaN", "host": "Hf", "guest": "Ti", "share": 0.2, "nitrogen": 0}, "what": "one periodic stack of amorphous Hf₀.₈Ti₀.₂O₂ and GaN(0001), with two interfaces", "formula": "Ga120Hf28Ti7H18N120O79", "method": "Quenched from the melt with the learned potential PET-MAD, and partly relaxed in r²SCAN with the channel's inner planes held. The barriers use this stack's line-up, HSE06 edges for the channel, and dielectric-dependent PBE0 edges for the vibrating glass. The channel is two mirrored halves, whose backs are capped with hydrogen and face each other across a gap.", "check_against_measurements": {"summary": "Barriers for holes were compared with 18 photoemission values from three groups, mostly of simple oxides on GaN. A change of insulator within one group's values was 0.63 eV off, against 1.03 eV for predicting no change, but among the metal oxides alone it was hardly better than predicting no change. Barriers for electrons failed the same check (1.6 eV off, no better than no change), and oxynitrides, the interface's own dipole and the other properties are unchecked.", "properties": {"barrier for holes": {"bar": "missed, with an error in a change of 0.63 eV, where 0.5 was allowed and predicting no change gives 1.03", "least_change_taken_as_resolved": "0.65 eV"}}, "failed": {"barrier for electrons": "an error in a change of 1.63 eV, against a bar of 0.50 and 1.60 for predicting no change"}}, "known_limit": "Against 12 measured cases on GaN and SiC, ten of this method's conduction edges were within about 0.8 eV, as often high as low. MgO's was about 3 eV too low, and that of an oxide of Al and Ti 1.5 eV too high. So a change in the barrier for electrons between insulators was no better than predicting none.", "caveats": ["By our own rule, a cell is partly crystallised if its cations' strongest Bragg peak is over half a perfect crystal's. Glassy ones have 0.15 to 0.4 of it, and some lie between.", "The hybrid's gaps of these glasses can miss those of real films by about 2 eV either way. Silica's is 9.9 eV against a measured 8.9 (Afanas'ev and Stesmans, 2000), and MgO's barriers on GaN are 2.3 eV for holes and 0.1 for electrons, against a measured 1.2 and 2.8 (Supardan and colleagues, 2019)."], "against_photoemission": "This very pair wasn't compared. In the check's HfO₂ on GaN, the barrier for holes is 0.31 eV above the median of 2 series of measurements (whose values span 1.3 eV). This design may miss by another amount.", "quench_ps": 13.8, "partly_crystallised": false, "strongest_bragg_peak_of_the_cations": 0.274, "barriers_ev": {"electrons": 0.797, "holes": 1.643}, "r2scan_gap_at_one_k_point_ev": 2.399, "largest_force_left_ev_angstrom": 0.093, "structure_from_learned_potential": {"lattice_angstrom": [[9.567, 5.524, 0.0], [-9.567, 5.524, 0.0], [0.0, 0.0, 44.392]], "sites_fractional": [["Ga", 0.9889, 0.4856, 0.6324], ["Ga", 0.1744, 0.8217, 0.6316], ["Ga", 0.0037, 0.9972, 0.6323], ["Ga", 0.1663, 0.3301, 0.6318], ["Ga", 0.3237, 0.6733, 0.631], ["Ga", 0.332, 0.1634, 0.6314], ["Ga", 0.4979, 0.4973, 0.6314], ["Ga", 0.6621, 0.8263, 0.6309], ["Ga", 0.5011, 0.9967, 0.6306], ["Ga", 0.6637, 0.3301, 0.6323], ["Ga", 0.8288, 0.6603, 0.6332], ["Ga", 0.8349, 0.1602, 0.6322], ["N", 0.151, 0.6495, 0.6153], ["N", 0.332, 0.9941, 0.6172], ["N", 0.1681, 0.1656, 0.6168], ["N", 0.3312, 0.5045, 0.6194], ["N", 0.4954, 0.8291, 0.6164], ["N", 0.4989, 0.3311, 0.6169], ["N", 0.6646, 0.6623, 0.617], ["N", 0.8334, 0.9935, 0.6176], ["N", 0.67, 0.1659, 0.6178], ["N", 0.8289, 0.495, 0.6176], ["N", 0.0036, 0.8268, 0.6203], ["N", 0.9987, 0.3254, 0.6173], ["Ga", 0.1643, 0.6642, 0.5725], ["Ga", 0.3331, 0.9994, 0.5734], ["Ga", 0.167, 0.1667, 0.5734], ["Ga", 0.333, 0.5008, 0.5742], ["Ga", 0.4995, 0.8328, 0.573], ["Ga", 0.5003, 0.3331, 0.5735], ["Ga", 0.6666, 0.666, 0.5735], ["Ga", 0.8336, 0.9996, 0.5738], ["Ga", 0.6677, 0.1673, 0.5738], ["Ga", 0.8329, 0.4994, 0.5739], ["Ga", 0.0004, 0.8321, 0.5747], ["Ga", 0.9999, 0.3325, 0.5736], ["N", 0.0, 0.5, 0.5591], ["N", 0.1667, 0.8333, 0.5591], ["N", 0.0, 0.0, 0.5591], ["N", 0.1667, 0.3333, 0.5591], ["N", 0.3333, 0.6667, 0.5591], ["N", 0.3333, 0.1667, 0.5591], ["N", 0.5, 0.5, 0.5591], ["N", 0.6667, 0.8333, 0.5591], ["N", 0.5, 0.0, 0.5591], ["N", 0.6667, 0.3333, 0.5591], ["N", 0.8333, 0.6667, 0.5591], ["N", 0.8333, 0.1667, 0.5591], ["Ga", 0.0, 0.5, 0.515], ["Ga", 0.1667, 0.8333, 0.515], ["Ga", 0.0, 0.0, 0.515], ["Ga", 0.1667, 0.3333, 0.515], ["Ga", 0.3333, 0.6667, 0.515], ["Ga", 0.3333, 0.1667, 0.515], ["Ga", 0.5, 0.5, 0.515], ["Ga", 0.6667, 0.8333, 0.515], ["Ga", 0.5, 0.0, 0.515], ["Ga", 0.6667, 0.3333, 0.515], ["Ga", 0.8333, 0.6667, 0.515], ["Ga", 0.8333, 0.1667, 0.515], ["N", 0.1667, 0.6667, 0.5006], ["N", 0.3333, 1.0, 0.5006], ["N", 0.1667, 0.1667, 0.5006], ["N", 0.3333, 0.5, 0.5006], ["N", 0.5, 0.8333, 0.5006], ["N", 0.5, 0.3333, 0.5006], ["N", 0.6667, 0.6667, 0.5006], ["N", 0.8333, 1.0, 0.5006], ["N", 0.6667, 0.1667, 0.5006], ["N", 0.8333, 0.5, 0.5006], ["N", 0.0, 0.8333, 0.5006], ["N", 1.0, 0.3333, 0.5006], ["Ga", 0.1667, 0.6667, 0.4565], ["Ga", 0.3333, 1.0, 0.4565], ["Ga", 0.1667, 0.1667, 0.4565], ["Ga", 0.3333, 0.5, 0.4565], ["Ga", 0.5, 0.8333, 0.4565], ["Ga", 0.5, 0.3333, 0.4565], ["Ga", 0.6667, 0.6667, 0.4565], ["Ga", 0.8333, 1.0, 0.4565], ["Ga", 0.6667, 0.1667, 0.4565], ["Ga", 0.8333, 0.5, 0.4565], ["Ga", 0.0, 0.8333, 0.4565], ["Ga", 1.0, 0.3333, 0.4565], ["N", 0.0, 0.5, 0.4421], ["N", 0.1667, 0.8333, 0.4421], ["N", 0.0, 0.0, 0.4421], ["N", 0.1667, 0.3333, 0.4421], ["N", 0.3333, 0.6667, 0.4421], ["N", 0.3333, 0.1667, 0.4421], ["N", 0.5, 0.5, 0.4421], ["N", 0.6667, 0.8333, 0.4421], ["N", 0.5, 0.0, 0.4421], ["N", 0.6667, 0.3333, 0.4421], ["N", 0.8333, 0.6667, 0.4421], ["N", 0.8333, 0.1667, 0.4421], ["Ga", 0.0, 0.5, 0.398], ["Ga", 0.1667, 0.8333, 0.398], ["Ga", 0.0, 0.0, 0.398], ["Ga", 0.1667, 0.3333, 0.398], ["Ga", 0.3333, 0.6667, 0.398], ["Ga", 0.3333, 0.1667, 0.398], ["Ga", 0.5, 0.5, 0.398], ["Ga", 0.6667, 0.8333, 0.398], ["Ga", 0.5, 0.0, 0.398], ["Ga", 0.6667, 0.3333, 0.398], ["Ga", 0.8333, 0.6667, 0.398], ["Ga", 0.8333, 0.1667, 0.398], ["N", 0.1667, 0.6667, 0.3836], ["N", 0.3333, 1.0, 0.3836], ["N", 0.1667, 0.1667, 0.3836], ["N", 0.3333, 0.5, 0.3836], ["N", 0.5, 0.8333, 0.3836], ["N", 0.5, 0.3333, 0.3836], ["N", 0.6667, 0.6667, 0.3836], ["N", 0.8333, 1.0, 0.3836], ["N", 0.6667, 0.1667, 0.3836], ["N", 0.8333, 0.5, 0.3836], ["N", 0.0, 0.8333, 0.3836], ["N", 1.0, 0.3333, 0.3836], ["H", 0.3333, 1.0, 0.3606], ["H", 0.1667, 0.1667, 0.3606], ["H", 0.3333, 0.5, 0.3606], ["H", 0.5, 0.8333, 0.3606], ["H", 0.6667, 0.6667, 0.3606], ["H", 0.6667, 0.1667, 0.3606], ["H", 0.8333, 0.5, 0.3606], ["H", 0.0, 0.8333, 0.3606], ["H", 1.0, 0.3333, 0.3606], ["Ga", 0.0013, 0.5036, 0.998], ["Ga", 0.1699, 0.8383, 0.0016], ["Ga", 0.0023, 0.0037, 0.0006], ["Ga", 0.1718, 0.3359, 0.0009], ["Ga", 0.3322, 0.6698, 0.0012], ["Ga", 0.334, 0.1695, 0.0009], ["Ga", 0.5012, 0.5062, 0.0008], ["Ga", 0.6663, 0.8383, 0.9999], ["Ga", 0.5025, 0.005, 0.0003], ["Ga", 0.6691, 0.3393, 0.9992], ["Ga", 0.8378, 0.673, 0.0006], ["Ga", 0.8383, 0.173, 0.9992], ["N", 0.1644, 0.6669, 0.0146], ["N", 0.3369, 0.0033, 0.0151], ["N", 0.1693, 0.1684, 0.0158], ["N", 0.3356, 0.5038, 0.0152], ["N", 0.5001, 0.8379, 0.0149], ["N", 0.5034, 0.3398, 0.0142], ["N", 0.6702, 0.6733, 0.0143], ["N", 0.8327, 0.0044, 0.0142], ["N", 0.6715, 0.1738, 0.0138], ["N", 0.8356, 0.5033, 0.0139], ["N", 0.0016, 0.8374, 0.0152], ["N", 0.0029, 0.3389, 0.0135], ["Ga", 0.1658, 0.6659, 0.0584], ["Ga", 0.3341, 0.0004, 0.0587], ["Ga", 0.1671, 0.1667, 0.0588], ["Ga", 0.3336, 0.5002, 0.0587], ["Ga", 0.5002, 0.8341, 0.0585], ["Ga", 0.5008, 0.3343, 0.0582], ["Ga", 0.6674, 0.6679, 0.0583], ["Ga", 0.8332, 0.0007, 0.0581], ["Ga", 0.6677, 0.1679, 0.058], ["Ga", 0.8339, 0.5001, 0.058], ["Ga", 0.0001, 0.834, 0.0587], ["Ga", 0.0002, 0.3343, 0.0579], ["N", 0.0, 0.5, 0.0729], ["N", 0.1667, 0.8333, 0.0729], ["N", 0.0, 0.0, 0.0729], ["N", 0.1667, 0.3333, 0.0729], ["N", 0.3333, 0.6667, 0.0729], ["N", 0.3333, 0.1667, 0.0729], ["N", 0.5, 0.5, 0.0729], ["N", 0.6667, 0.8333, 0.0729], ["N", 0.5, 0.0, 0.0729], ["N", 0.6667, 0.3333, 0.0729], ["N", 0.8333, 0.6667, 0.0729], ["N", 0.8333, 0.1667, 0.0729], ["Ga", 0.0, 0.5, 0.117], ["Ga", 0.1667, 0.8333, 0.117], ["Ga", 0.0, 0.0, 0.117], ["Ga", 0.1667, 0.3333, 0.117], ["Ga", 0.3333, 0.6667, 0.117], ["Ga", 0.3333, 0.1667, 0.117], ["Ga", 0.5, 0.5, 0.117], ["Ga", 0.6667, 0.8333, 0.117], ["Ga", 0.5, 0.0, 0.117], ["Ga", 0.6667, 0.3333, 0.117], ["Ga", 0.8333, 0.6667, 0.117], ["Ga", 0.8333, 0.1667, 0.117], ["N", 0.1667, 0.6667, 0.1314], ["N", 0.3333, 1.0, 0.1314], ["N", 0.1667, 0.1667, 0.1314], ["N", 0.3333, 0.5, 0.1314], ["N", 0.5, 0.8333, 0.1314], ["N", 0.5, 0.3333, 0.1314], ["N", 0.6667, 0.6667, 0.1314], ["N", 0.8333, 1.0, 0.1314], ["N", 0.6667, 0.1667, 0.1314], ["N", 0.8333, 0.5, 0.1314], ["N", 0.0, 0.8333, 0.1314], ["N", 1.0, 0.3333, 0.1314], ["Ga", 0.1667, 0.6667, 0.1755], ["Ga", 0.3333, 1.0, 0.1755], ["Ga", 0.1667, 0.1667, 0.1755], ["Ga", 0.3333, 0.5, 0.1755], ["Ga", 0.5, 0.8333, 0.1755], ["Ga", 0.5, 0.3333, 0.1755], ["Ga", 0.6667, 0.6667, 0.1755], ["Ga", 0.8333, 1.0, 0.1755], ["Ga", 0.6667, 0.1667, 0.1755], ["Ga", 0.8333, 0.5, 0.1755], ["Ga", 0.0, 0.8333, 0.1755], ["Ga", 1.0, 0.3333, 0.1755], ["N", 0.0, 0.5, 0.1899], ["N", 0.1667, 0.8333, 0.1899], ["N", 0.0, 0.0, 0.1899], ["N", 0.1667, 0.3333, 0.1899], ["N", 0.3333, 0.6667, 0.1899], ["N", 0.3333, 0.1667, 0.1899], ["N", 0.5, 0.5, 0.1899], ["N", 0.6667, 0.8333, 0.1899], ["N", 0.5, 0.0, 0.1899], ["N", 0.6667, 0.3333, 0.1899], ["N", 0.8333, 0.6667, 0.1899], ["N", 0.8333, 0.1667, 0.1899], ["Ga", 0.0, 0.5, 0.234], ["Ga", 0.1667, 0.8333, 0.234], ["Ga", 0.0, 0.0, 0.234], ["Ga", 0.1667, 0.3333, 0.234], ["Ga", 0.3333, 0.6667, 0.234], ["Ga", 0.3333, 0.1667, 0.234], ["Ga", 0.5, 0.5, 0.234], ["Ga", 0.6667, 0.8333, 0.234], ["Ga", 0.5, 0.0, 0.234], ["Ga", 0.6667, 0.3333, 0.234], ["Ga", 0.8333, 0.6667, 0.234], ["Ga", 0.8333, 0.1667, 0.234], ["N", 0.1667, 0.6667, 0.2484], ["N", 0.3333, 1.0, 0.2484], ["N", 0.1667, 0.1667, 0.2484], ["N", 0.3333, 0.5, 0.2484], ["N", 0.5, 0.8333, 0.2484], ["N", 0.5, 0.3333, 0.2484], ["N", 0.6667, 0.6667, 0.2484], ["N", 0.8333, 1.0, 0.2484], ["N", 0.6667, 0.1667, 0.2484], ["N", 0.8333, 0.5, 0.2484], ["N", 0.0, 0.8333, 0.2484], ["N", 1.0, 0.3333, 0.2484], ["H", 0.3333, 1.0, 0.2714], ["H", 0.1667, 0.1667, 0.2714], ["H", 0.3333, 0.5, 0.2714], ["H", 0.5, 0.8333, 0.2714], ["H", 0.6667, 0.6667, 0.2714], ["H", 0.6667, 0.1667, 0.2714], ["H", 0.8333, 0.5, 0.2714], ["H", 0.0, 0.8333, 0.2714], ["H", 1.0, 0.3333, 0.2714], ["O", 0.3466, 0.6876, 0.8631], ["Ti", 0.8724, 0.5543, 0.8616], ["Hf", 0.6527, 0.4877, 0.6998], ["O", 0.1303, 0.4971, 0.8323], ["Hf", 0.237, 0.2045, 0.7673], ["O", 0.216, 0.274, 0.7264], ["O", 0.6693, 0.353, 0.956], ["O", 0.2668, 0.7661, 0.6643], ["O", 0.4192, 0.3603, 0.7836], ["O", 0.0027, 0.6468, 0.8292], ["O", 0.7048, 0.4412, 0.8491], ["O", 0.7763, 0.6502, 0.7387], ["O", 0.6336, 0.7597, 0.7593], ["O", 0.157, 0.0733, 0.8086], ["O", 0.2956, 0.5766, 0.7063], ["O", 0.8494, 0.8476, 0.8014], ["Ti", 0.1742, 0.9924, 0.898], ["O", 0.9438, 0.4432, 0.8763], ["Hf", 0.0274, 0.6968, 0.9339], ["O", 0.4081, 0.9551, 0.8531], ["Ti", 0.9307, 0.5959, 0.748], ["O", 0.9507, 0.2763, 0.7285], ["O", 0.3608, 0.2401, 0.8496], ["Hf", 0.0369, 0.1757, 0.935], ["Hf", 0.4769, 0.1319, 0.6977], ["O", 0.5985, 0.9007, 0.8077], ["O", 0.6823, 0.1859, 0.9111], ["Hf", 0.3384, 0.0581, 0.8264], ["Hf", 0.1529, 0.499, 0.8774], ["O", 0.1711, 0.3183, 0.9607], ["O", 0.5856, 0.6024, 0.8093], ["Hf", 0.1547, 0.6348, 0.8027], ["O", 0.3677, 0.6586, 0.7996], ["O", 0.8941, 0.1676, 0.8226], ["Ti", 0.7899, 0.9702, 0.8175], ["O", 0.1855, 0.1612, 0.9058], ["Hf", 0.5359, 0.4039, 0.8264], ["O", 0.1672, 0.6985, 0.8991], ["Hf", 0.6721, 0.5278, 0.9332], ["O", 0.4948, 0.856, 0.7249], ["Hf", 0.8641, 0.8723, 0.7543], ["O", 0.6641, 0.6836, 0.9089], ["O", 0.3358, 0.6653, 0.9605], ["O", 0.8497, 0.1826, 0.9556], ["Hf", 0.5925, 0.5583, 0.7655], ["O", 0.5372, 0.0409, 0.959], ["Hf", 0.084, 0.1908, 0.8317], ["O", 0.8475, 0.1524, 0.6754], ["Hf", 0.4704, 0.6693, 0.9338], ["O", 0.6549, 0.3231, 0.6751], ["O", 0.1698, 0.325, 0.6738], ["Hf", 0.5815, 0.252, 0.7701], ["O", 0.0834, 0.0064, 0.7474], ["O", 0.8737, 0.7301, 0.859], ["O", 0.4793, 0.4674, 0.6729], ["O", 0.6828, 0.8393, 0.8536], ["Hf", 0.0092, 0.8397, 0.8241], ["O", 0.0036, 0.8531, 0.9095], ["O", 0.5041, 0.8542, 0.9087], ["O", 0.4712, 0.5077, 0.8569], ["Ti", 0.3563, 0.841, 0.8849], ["Hf", 0.3519, 0.3562, 0.8872], ["O", 0.6396, 0.8451, 0.9583], ["Hf", 0.6794, 0.0138, 0.9322], ["O", 0.9939, 0.0172, 0.9605], ["O", 0.6374, 0.8251, 0.6709], ["O", 0.1192, 0.2737, 0.7883], ["O", 0.9492, 0.9945, 0.8483], ["Hf", 0.1945, 0.8965, 0.7572], ["O", 0.6846, 0.4518, 0.7828], ["Ti", 0.3309, 0.4376, 0.7006], ["O", 0.3148, 0.9559, 0.7184], ["Hf", 0.6683, 0.972, 0.6984], ["O", 0.7835, 0.625, 0.6729], ["O", 0.2092, 0.8603, 0.8055], ["O", 0.1595, 0.827, 0.9609], ["O", 0.5228, 0.2866, 0.7287], ["O", 0.9506, 0.4351, 0.6727], ["Hf", 0.8679, 0.361, 0.9208], ["O", 0.7314, 0.2135, 0.7769], ["O", 0.5241, 0.5411, 0.9589], ["O", 0.1745, 0.3285, 0.8639], ["Hf", 0.4904, 0.811, 0.7702], ["O", 0.9833, 0.5084, 0.9547], ["Hf", 0.9191, 0.248, 0.7739], ["O", 0.8457, 0.0366, 0.7747], ["O", 0.3288, 0.5105, 0.9062], ["O", 0.0298, 0.3387, 0.911], ["O", 0.9894, 0.7628, 0.7738], ["O", 0.1655, 0.9528, 0.8583], ["Ti", 0.8364, 0.3136, 0.7004], ["O", 0.8423, 0.6617, 0.9586], ["O", 0.528, 0.2141, 0.8146], ["O", 0.8403, 0.0147, 0.9086], ["Hf", 0.286, 0.7545, 0.7089], ["O", 0.3534, 0.1567, 0.6713], ["O", 0.8108, 0.4464, 0.7238], ["Hf", 0.499, 0.6891, 0.8363], ["O", 0.34, 0.0006, 0.9079], ["O", 0.5108, 0.351, 0.9099], ["Hf", 0.025, 0.1538, 0.7003], ["O", 0.0284, 0.0253, 0.6725], ["O", 0.5296, 0.0106, 0.6715], ["Hf", 0.8176, 0.846, 0.8857], ["O", 0.8368, 0.5392, 0.9076], ["O", 0.0043, 0.5043, 0.7732], ["O", 0.491, 0.5048, 0.7267], ["O", 0.8418, 0.9766, 0.7188], ["O", 0.6686, 0.1525, 0.7165], ["O", 0.3509, 0.0895, 0.7729], ["Hf", 0.4958, 0.1738, 0.9334], ["O", 0.0824, 0.7054, 0.7248], ["O", 0.2832, 0.7649, 0.7609], ["O", 0.3621, 0.1694, 0.9608]]}, "structure_after_r2scan": {"lattice_angstrom": [[9.567, 5.524, 0.0], [-9.567, 5.524, 0.0], [0.0, 0.0, 44.392]], "sites_fractional": [["Ga", 0.9891, 0.4854, 0.6323], ["Ga", 0.1741, 0.8213, 0.6318], ["Ga", 0.0035, 0.9967, 0.6324], ["Ga", 0.1665, 0.3298, 0.6319], ["Ga", 0.3237, 0.6728, 0.631], ["Ga", 0.3321, 0.1624, 0.6314], ["Ga", 0.4974, 0.4961, 0.6314], ["Ga", 0.6621, 0.8258, 0.6308], ["Ga", 0.5014, 0.9964, 0.6306], ["Ga", 0.6636, 0.3297, 0.6323], ["Ga", 0.8287, 0.6598, 0.6332], ["Ga", 0.8355, 0.16, 0.6322], ["N", 0.1515, 0.6497, 0.6154], ["N", 0.3322, 0.9933, 0.6173], ["N", 0.1681, 0.1652, 0.617], ["N", 0.3312, 0.5039, 0.6194], ["N", 0.4954, 0.8286, 0.6164], ["N", 0.4986, 0.3303, 0.6169], ["N", 0.6643, 0.6614, 0.6171], ["N", 0.8335, 0.9932, 0.6177], ["N", 0.6704, 0.1657, 0.6179], ["N", 0.8291, 0.4946, 0.6176], ["N", 0.0034, 0.8265, 0.6203], ["N", 0.9991, 0.3253, 0.6174], ["Ga", 0.1643, 0.6642, 0.5725], ["Ga", 0.3332, 0.9993, 0.5735], ["Ga", 0.167, 0.1667, 0.5735], ["Ga", 0.333, 0.5008, 0.5742], ["Ga", 0.4995, 0.8328, 0.573], ["Ga", 0.5003, 0.333, 0.5735], ["Ga", 0.6666, 0.6659, 0.5735], ["Ga", 0.8337, 0.9997, 0.5738], ["Ga", 0.6679, 0.1674, 0.5738], ["Ga", 0.8329, 0.4994, 0.5739], ["Ga", 0.0004, 0.8321, 0.5747], ["Ga", 0.9999, 0.3325, 0.5737], ["N", 0.0, 0.5, 0.5591], ["N", 0.1667, 0.8333, 0.5591], ["N", 0.0, 0.0, 0.5591], ["N", 0.1667, 0.3333, 0.5591], ["N", 0.3333, 0.6667, 0.5591], ["N", 0.3333, 0.1667, 0.5591], ["N", 0.5, 0.5, 0.5591], ["N", 0.6667, 0.8333, 0.5591], ["N", 0.5, 0.0, 0.5591], ["N", 0.6667, 0.3333, 0.5591], ["N", 0.8333, 0.6667, 0.5591], ["N", 0.8333, 0.1667, 0.5591], ["Ga", 0.0, 0.5, 0.515], ["Ga", 0.1667, 0.8333, 0.515], ["Ga", 0.0, 0.0, 0.515], ["Ga", 0.1667, 0.3333, 0.515], ["Ga", 0.3333, 0.6667, 0.515], ["Ga", 0.3333, 0.1667, 0.515], ["Ga", 0.5, 0.5, 0.515], ["Ga", 0.6667, 0.8333, 0.515], ["Ga", 0.5, 0.0, 0.515], ["Ga", 0.6667, 0.3333, 0.515], ["Ga", 0.8333, 0.6667, 0.515], ["Ga", 0.8333, 0.1667, 0.515], ["N", 0.1667, 0.6667, 0.5006], ["N", 0.3333, 1.0, 0.5006], ["N", 0.1667, 0.1667, 0.5006], ["N", 0.3333, 0.5, 0.5006], ["N", 0.5, 0.8333, 0.5006], ["N", 0.5, 0.3333, 0.5006], ["N", 0.6667, 0.6667, 0.5006], ["N", 0.8333, 1.0, 0.5006], ["N", 0.6667, 0.1667, 0.5006], ["N", 0.8333, 0.5, 0.5006], ["N", 0.0, 0.8333, 0.5006], ["N", 1.0, 0.3333, 0.5006], ["Ga", 0.1667, 0.6667, 0.4565], ["Ga", 0.3333, 1.0, 0.4565], ["Ga", 0.1667, 0.1667, 0.4565], ["Ga", 0.3333, 0.5, 0.4565], ["Ga", 0.5, 0.8333, 0.4565], ["Ga", 0.5, 0.3333, 0.4565], ["Ga", 0.6667, 0.6667, 0.4565], ["Ga", 0.8333, 1.0, 0.4565], ["Ga", 0.6667, 0.1667, 0.4565], ["Ga", 0.8333, 0.5, 0.4565], ["Ga", 0.0, 0.8333, 0.4565], ["Ga", 1.0, 0.3333, 0.4565], ["N", 0.0, 0.5, 0.4421], ["N", 0.1667, 0.8333, 0.4421], ["N", 0.0, 0.0, 0.4421], ["N", 0.1667, 0.3333, 0.4421], ["N", 0.3333, 0.6667, 0.4421], ["N", 0.3333, 0.1667, 0.4421], ["N", 0.5, 0.5, 0.4421], ["N", 0.6667, 0.8333, 0.4421], ["N", 0.5, 0.0, 0.4421], ["N", 0.6667, 0.3333, 0.4421], ["N", 0.8333, 0.6667, 0.4421], ["N", 0.8333, 0.1667, 0.4421], ["Ga", 0.0, 0.5, 0.398], ["Ga", 0.1667, 0.8333, 0.398], ["Ga", 0.0, 0.0, 0.398], ["Ga", 0.1667, 0.3333, 0.398], ["Ga", 0.3333, 0.6667, 0.398], ["Ga", 0.3333, 0.1667, 0.398], ["Ga", 0.5, 0.5, 0.398], ["Ga", 0.6667, 0.8333, 0.398], ["Ga", 0.5, 0.0, 0.398], ["Ga", 0.6667, 0.3333, 0.398], ["Ga", 0.8333, 0.6667, 0.398], ["Ga", 0.8333, 0.1667, 0.398], ["N", 0.1667, 0.6667, 0.3836], ["N", 0.3333, 1.0, 0.3836], ["N", 0.1667, 0.1667, 0.3836], ["N", 0.3333, 0.5, 0.3836], ["N", 0.5, 0.8333, 0.3836], ["N", 0.5, 0.3333, 0.3836], ["N", 0.6667, 0.6667, 0.3836], ["N", 0.8333, 1.0, 0.3836], ["N", 0.6667, 0.1667, 0.3836], ["N", 0.8333, 0.5, 0.3836], ["N", 0.0, 0.8333, 0.3836], ["N", 1.0, 0.3333, 0.3836], ["H", 0.3333, 1.0, 0.3606], ["H", 0.1667, 0.1667, 0.3606], ["H", 0.3333, 0.5, 0.3606], ["H", 0.5, 0.8333, 0.3606], ["H", 0.6667, 0.6667, 0.3606], ["H", 0.6667, 0.1667, 0.3606], ["H", 0.8333, 0.5, 0.3606], ["H", 0.0, 0.8333, 0.3606], ["H", 1.0, 0.3333, 0.3606], ["Ga", 0.0012, 0.5043, 0.998], ["Ga", 0.1698, 0.8392, 0.0016], ["Ga", 0.0022, 0.0045, 0.0005], ["Ga", 0.1715, 0.3365, 0.0008], ["Ga", 0.3324, 0.6705, 0.0014], ["Ga", 0.3341, 0.1703, 0.0009], ["Ga", 0.5013, 0.5069, 0.0009], ["Ga", 0.6664, 0.8392, 1.0], ["Ga", 0.5027, 0.0058, 0.0003], ["Ga", 0.6693, 0.3402, 0.9993], ["Ga", 0.8375, 0.6735, 0.0007], ["Ga", 0.8381, 0.1736, 0.9994], ["N", 0.1644, 0.6678, 0.0145], ["N", 0.3371, 0.0042, 0.015], ["N", 0.1694, 0.1693, 0.0157], ["N", 0.3358, 0.5045, 0.0151], ["N", 0.5003, 0.8388, 0.0149], ["N", 0.5037, 0.3406, 0.0142], ["N", 0.6703, 0.6741, 0.0142], ["N", 0.8329, 0.0052, 0.0142], ["N", 0.6716, 0.1747, 0.0138], ["N", 0.8358, 0.5042, 0.014], ["N", 0.0017, 0.8382, 0.0151], ["N", 0.0029, 0.3397, 0.0136], ["Ga", 0.1657, 0.6661, 0.0584], ["Ga", 0.3341, 0.0005, 0.0587], ["Ga", 0.1671, 0.1668, 0.0588], ["Ga", 0.3336, 0.5002, 0.0587], ["Ga", 0.5002, 0.8343, 0.0585], ["Ga", 0.5007, 0.3344, 0.0583], ["Ga", 0.6674, 0.668, 0.0584], ["Ga", 0.8331, 0.0008, 0.0582], ["Ga", 0.6677, 0.168, 0.0581], ["Ga", 0.8339, 0.5002, 0.0581], ["Ga", 0.0001, 0.8341, 0.0587], ["Ga", 0.0002, 0.3345, 0.0579], ["N", 0.0, 0.5, 0.0729], ["N", 0.1667, 0.8333, 0.0729], ["N", 0.0, 0.0, 0.0729], ["N", 0.1667, 0.3333, 0.0729], ["N", 0.3333, 0.6667, 0.0729], ["N", 0.3333, 0.1667, 0.0729], ["N", 0.5, 0.5, 0.0729], ["N", 0.6667, 0.8333, 0.0729], ["N", 0.5, 0.0, 0.0729], ["N", 0.6667, 0.3333, 0.0729], ["N", 0.8333, 0.6667, 0.0729], ["N", 0.8333, 0.1667, 0.0729], ["Ga", 0.0, 0.5, 0.117], ["Ga", 0.1667, 0.8333, 0.117], ["Ga", 0.0, 0.0, 0.117], ["Ga", 0.1667, 0.3333, 0.117], ["Ga", 0.3333, 0.6667, 0.117], ["Ga", 0.3333, 0.1667, 0.117], ["Ga", 0.5, 0.5, 0.117], ["Ga", 0.6667, 0.8333, 0.117], ["Ga", 0.5, 0.0, 0.117], ["Ga", 0.6667, 0.3333, 0.117], ["Ga", 0.8333, 0.6667, 0.117], ["Ga", 0.8333, 0.1667, 0.117], ["N", 0.1667, 0.6667, 0.1314], ["N", 0.3333, 1.0, 0.1314], ["N", 0.1667, 0.1667, 0.1314], ["N", 0.3333, 0.5, 0.1314], ["N", 0.5, 0.8333, 0.1314], ["N", 0.5, 0.3333, 0.1314], ["N", 0.6667, 0.6667, 0.1314], ["N", 0.8333, 1.0, 0.1314], ["N", 0.6667, 0.1667, 0.1314], ["N", 0.8333, 0.5, 0.1314], ["N", 0.0, 0.8333, 0.1314], ["N", 1.0, 0.3333, 0.1314], ["Ga", 0.1667, 0.6667, 0.1755], ["Ga", 0.3333, 1.0, 0.1755], ["Ga", 0.1667, 0.1667, 0.1755], ["Ga", 0.3333, 0.5, 0.1755], ["Ga", 0.5, 0.8333, 0.1755], ["Ga", 0.5, 0.3333, 0.1755], ["Ga", 0.6667, 0.6667, 0.1755], ["Ga", 0.8333, 1.0, 0.1755], ["Ga", 0.6667, 0.1667, 0.1755], ["Ga", 0.8333, 0.5, 0.1755], ["Ga", 0.0, 0.8333, 0.1755], ["Ga", 1.0, 0.3333, 0.1755], ["N", 0.0, 0.5, 0.1899], ["N", 0.1667, 0.8333, 0.1899], ["N", 0.0, 0.0, 0.1899], ["N", 0.1667, 0.3333, 0.1899], ["N", 0.3333, 0.6667, 0.1899], ["N", 0.3333, 0.1667, 0.1899], ["N", 0.5, 0.5, 0.1899], ["N", 0.6667, 0.8333, 0.1899], ["N", 0.5, 0.0, 0.1899], ["N", 0.6667, 0.3333, 0.1899], ["N", 0.8333, 0.6667, 0.1899], ["N", 0.8333, 0.1667, 0.1899], ["Ga", 0.0, 0.5, 0.234], ["Ga", 0.1667, 0.8333, 0.234], ["Ga", 0.0, 0.0, 0.234], ["Ga", 0.1667, 0.3333, 0.234], ["Ga", 0.3333, 0.6667, 0.234], ["Ga", 0.3333, 0.1667, 0.234], ["Ga", 0.5, 0.5, 0.234], ["Ga", 0.6667, 0.8333, 0.234], ["Ga", 0.5, 0.0, 0.234], ["Ga", 0.6667, 0.3333, 0.234], ["Ga", 0.8333, 0.6667, 0.234], ["Ga", 0.8333, 0.1667, 0.234], ["N", 0.1667, 0.6667, 0.2484], ["N", 0.3333, 1.0, 0.2484], ["N", 0.1667, 0.1667, 0.2484], ["N", 0.3333, 0.5, 0.2484], ["N", 0.5, 0.8333, 0.2484], ["N", 0.5, 0.3333, 0.2484], ["N", 0.6667, 0.6667, 0.2484], ["N", 0.8333, 1.0, 0.2484], ["N", 0.6667, 0.1667, 0.2484], ["N", 0.8333, 0.5, 0.2484], ["N", 0.0, 0.8333, 0.2484], ["N", 1.0, 0.3333, 0.2484], ["H", 0.3333, 1.0, 0.2714], ["H", 0.1667, 0.1667, 0.2714], ["H", 0.3333, 0.5, 0.2714], ["H", 0.5, 0.8333, 0.2714], ["H", 0.6667, 0.6667, 0.2714], ["H", 0.6667, 0.1667, 0.2714], ["H", 0.8333, 0.5, 0.2714], ["H", 0.0, 0.8333, 0.2714], ["H", 1.0, 0.3333, 0.2714], ["O", 0.3457, 0.6884, 0.863], ["Ti", 0.8727, 0.5569, 0.8617], ["Hf", 0.654, 0.4865, 0.6997], ["O", 0.1311, 0.4974, 0.8324], ["Hf", 0.2386, 0.2051, 0.7673], ["O", 0.2179, 0.2736, 0.7264], ["O", 0.6692, 0.3545, 0.956], ["O", 0.2658, 0.7641, 0.6648], ["O", 0.4225, 0.3598, 0.7835], ["O", 0.003, 0.6473, 0.8294], ["O", 0.7041, 0.4438, 0.8494], ["O", 0.7792, 0.651, 0.739], ["O", 0.6355, 0.7607, 0.7594], ["O", 0.1579, 0.0748, 0.8087], ["O", 0.298, 0.5765, 0.7071], ["O", 0.8495, 0.8483, 0.8014], ["Ti", 0.1736, 0.9937, 0.8984], ["O", 0.9441, 0.4462, 0.8764], ["Hf", 0.0251, 0.6978, 0.9341], ["O", 0.4076, 0.9565, 0.8534], ["Ti", 0.93, 0.5955, 0.7484], ["O", 0.9533, 0.2772, 0.7289], ["O", 0.3587, 0.2409, 0.8498], ["Hf", 0.0355, 0.1762, 0.9351], ["Hf", 0.4765, 0.1303, 0.6976], ["O", 0.6007, 0.9034, 0.8072], ["O", 0.6817, 0.1871, 0.9112], ["Hf", 0.3386, 0.0592, 0.827], ["Hf", 0.1518, 0.499, 0.8776], ["O", 0.169, 0.3195, 0.9606], ["O", 0.585, 0.6015, 0.8095], ["Hf", 0.1544, 0.6347, 0.803], ["O", 0.369, 0.6587, 0.7998], ["O", 0.8965, 0.1725, 0.8222], ["Ti", 0.7919, 0.9739, 0.8173], ["O", 0.1839, 0.1623, 0.9058], ["Hf", 0.5342, 0.4042, 0.8268], ["O", 0.1669, 0.7008, 0.8993], ["Hf", 0.6711, 0.5286, 0.9332], ["O", 0.4958, 0.8559, 0.7251], ["Hf", 0.8655, 0.8746, 0.7544], ["O", 0.6646, 0.6852, 0.9088], ["O", 0.3368, 0.6675, 0.9607], ["O", 0.8483, 0.1821, 0.9558], ["Hf", 0.5954, 0.5598, 0.7657], ["O", 0.5361, 0.042, 0.959], ["Hf", 0.0854, 0.1931, 0.8315], ["O", 0.85, 0.152, 0.6753], ["Hf", 0.4708, 0.6709, 0.9341], ["O", 0.6527, 0.3229, 0.6748], ["O", 0.1708, 0.3254, 0.6739], ["Hf", 0.5822, 0.2534, 0.7706], ["O", 0.0848, 0.0063, 0.7478], ["O", 0.875, 0.7328, 0.8591], ["O", 0.4793, 0.467, 0.673], ["O", 0.6826, 0.8394, 0.8533], ["Hf", 0.0096, 0.8406, 0.8242], ["O", 0.0023, 0.8537, 0.9096], ["O", 0.5037, 0.8545, 0.9087], ["O", 0.4683, 0.5076, 0.857], ["Ti", 0.3551, 0.8405, 0.8851], ["Hf", 0.35, 0.3569, 0.8877], ["O", 0.6404, 0.8474, 0.9583], ["Hf", 0.6785, 0.0151, 0.9321], ["O", 0.9956, 0.0182, 0.9604], ["O", 0.6406, 0.8256, 0.6709], ["O", 0.1226, 0.2765, 0.7881], ["O", 0.9488, 0.9972, 0.848], ["Hf", 0.1964, 0.8971, 0.7576], ["O", 0.6882, 0.4534, 0.7825], ["Ti", 0.3326, 0.4372, 0.7009], ["O", 0.316, 0.9547, 0.7188], ["Hf", 0.6693, 0.9709, 0.6984], ["O", 0.7845, 0.6239, 0.673], ["O", 0.2103, 0.8614, 0.8061], ["O", 0.1577, 0.8279, 0.9608], ["O", 0.5234, 0.2832, 0.729], ["O", 0.9515, 0.435, 0.6726], ["Hf", 0.8661, 0.3621, 0.9209], ["O", 0.7308, 0.2115, 0.7761], ["O", 0.5242, 0.5427, 0.9589], ["O", 0.1727, 0.3287, 0.8641], ["Hf", 0.4908, 0.8106, 0.7705], ["O", 0.9821, 0.5094, 0.9548], ["Hf", 0.9219, 0.2543, 0.7745], ["O", 0.8517, 0.0407, 0.775], ["O", 0.3286, 0.5119, 0.9064], ["O", 0.0277, 0.3394, 0.9111], ["O", 0.9919, 0.7614, 0.7743], ["O", 0.1637, 0.9543, 0.8586], ["Ti", 0.8401, 0.3131, 0.7008], ["O", 0.8411, 0.6622, 0.9587], ["O", 0.5279, 0.2154, 0.815], ["O", 0.8392, 0.0155, 0.9085], ["Hf", 0.2856, 0.7534, 0.7093], ["O", 0.3526, 0.1547, 0.6714], ["O", 0.8129, 0.4467, 0.7237], ["Hf", 0.499, 0.6882, 0.8365], ["O", 0.3404, 0.0032, 0.908], ["O", 0.5096, 0.3521, 0.91], ["Hf", 0.0272, 0.1536, 0.7004], ["O", 0.0288, 0.0246, 0.6727], ["O", 0.5295, 0.0088, 0.6715], ["Hf", 0.8169, 0.8478, 0.8857], ["O", 0.8354, 0.5401, 0.9077], ["O", 0.004, 0.5009, 0.7739], ["O", 0.4928, 0.5026, 0.727], ["O", 0.8426, 0.978, 0.7192], ["O", 0.6723, 0.154, 0.7155], ["O", 0.3521, 0.0891, 0.7732], ["Hf", 0.4946, 0.1746, 0.9334], ["O", 0.0825, 0.7032, 0.7253], ["O", 0.2829, 0.7642, 0.7613], ["O", 0.3613, 0.1708, 0.9607]]}, "definitions": "The barrier for holes is the channel's valence edge less the insulator's, and that for electrons is the insulator's conduction edge less the channel's. By our own rule, the glass's valence edge passes over one filled level for every 20 anions, which in oxides usually puts it 0.2 to 0.7 eV under the highest, and with nitrogen can put it further. Its conduction edge passes over up to as many empty levels that are spread over fewer than ten atoms.", "run_times": ["r²SCAN and HSE06 on the channel's crystal (4 atoms): 11 s on 16 vCPUs (Intel Xeon).", "melt, quench and vibrations of the glass with PET-MAD, 6 runs (105 atoms): 1,038 to 2,885 s each on 4 vCPUs (AMD EPYC, Intel Xeon).", "r²SCAN relaxation of the glass in the DFT code, 6 runs (105 atoms): 262 to 854 s each on 16 vCPUs (AMD EPYC, Intel Xeon).", "levels of the glass in the DFT code, once with HSE06 and twice with dielectric-dependent PBE0, 6 runs (105 atoms): 416 to 771 s each on 16 vCPUs (AMD EPYC, Intel Xeon).", "melt and quench of the insulator on the channel with PET-MAD, 10 runs (282 atoms): 707 to 2,225 s each on 16 vCPUs (AMD EPYC, Intel Xeon).", "r²SCAN relaxation of the stack in the DFT code, 10 runs (372 atoms): 356 to 1,303 s each on 16 vCPUs (AMD EPYC, Intel Xeon)."]}